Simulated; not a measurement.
{"formula": "Sc12Fe6Sb", "space_group": "Im-3", "property": "magnetocrystalline anisotropy and orbital moments", "method": {"name": "r²SCAN with spin–orbit coupling, by second variation with a local stand-in for r²SCAN's exchange–correlation kernel in the spins' response", "program": "dft", "known_error": "We haven't tested its orbital moments against measurements."}, "notes": ["Orbital moments are means over a site's atoms, within atomic spheres, in second variation, and positive where parallel to the atom's spin.", "The finest k-mesh has 125 points, with 204 empty bands and a smearing of 0.1 eV.", "The remaining notes are on the crystal's structure and ground state.", "r²SCAN puts the magnetic metals Cr, Fe and Co too low in energy beside many of their compounds, so one that has been made can seem unstable, most of all where that element is among its competing phases.", "r²SCAN can give a metal moments that are too large, or that the real one lacks, and can choose the wrong order."], "structure": {"cell": {"a": 9.097}, "sites": [["Sc", "24g", 0, 0.1973, 0.2943], ["Fe", "12e", 0.1168, 0, 0.5], ["Sb", "2a", 0, 0, 0]], "relaxed_in": "r²SCAN", "starting_structure": "a calculated one from the Alexandria database"}, "values": {"anisotropy_constant_MJ_per_m3": null, "spin_magnetisation_T": 0.23, "orbital_moments_μB": {"spins along a": {"Fe": 0.037}}}, "ground_state": {"method": "r²SCAN", "program": "dft", "energy_above_hull_meV_per_atom": 106, "magnetic_order": "ferromagnetic"}, "notes_on_the_results": {"notes": ["Spin–orbit coupling is added to the collinear state by second variation. In r²SCAN the spin moments within atomic spheres are Sc −0.20, Fe 2.01 μB.", "The crystal and its order are cubic, so to second order in the coupling no direction is favoured. The fourth-order constant that is left isn't calculated. In a metal it is usually some hundredths of a MJ/m³, but can be much more where an atom has a large orbital moment."]}, "run_times": {"this_property": ["r²SCAN single point with force-theorem magnetic anisotropy (19 atoms, 5×5×5 k-mesh, spin-polarised): 27 s on 16 vCPUs (AMD EPYC)."]}}